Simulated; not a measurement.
{"formula": "Ba3Sc4O9", "space_group": "R-3m", "property": "point defect", "of": {"defect": "Mg on Sc's site", "site": ["Sc", "6c", 0, 0, 0.2821]}, "method": {"name": "HSE06 supercell at one k-point, with the atoms held where r²SCAN left them after a search in PBEsol, and corrected for its size", "program": "VASP 6.6.1, with our DFT code for the band gap and the permittivities, and pydefect 0.10.1 for the correction", "known_error": "Only two deep acceptors' levels were checked, which were 0.06 and 0.13 eV deeper than measured; it binds localised holes less deeply than our study in r²SCAN, by up to 2 eV in the widest gaps."}, "notes": ["This Mg has no valence electron left to give once the defect's charge is −1, so at +1 the further holes are on the host's atoms, some of which may have formed a new bond. Only the nearest neighbours are listed, so longer bonds may be left out.", "The remaining notes are on the crystal's structure and ground state.", "The gap in r²SCAN is typically 20 to 30% too narrow, by our tests."], "caution": "Some of these results are doubtful; see the notes after them.", "structure": {"cell": {"a": 5.789, "c": 23.816}, "sites": [["Ba", "3a", 0, 0, 0], ["Ba", "6c", 0, 0, 0.4211], ["Sc", "6c", 0, 0, 0.1577], ["Sc", "6c", 0, 0, 0.2821], ["O", "9e", 0.5, 0, 0], ["O", "18h", 0.1614, 0.8386, 0.7769]], "relaxed_in": "r²SCAN", "starting_structure": "a calculated one, made by putting other elements into a structure from the Materials Project or the Crystallography Open Database and relaxing it with the learned potential PET-OMat"}, "values": {"host_band_gap_eV": 4.95, "stable_charges": [1, 0, -1], "transition_levels": [{"charges": "+1/0", "above_valence_band_eV": 0.49, "below_conduction_band_eV": 4.46}, {"charges": "0/-1", "above_valence_band_eV": 0.51, "below_conduction_band_eV": 4.44}]}, "ground_state": {"method": "r²SCAN", "program": "our DFT code", "energy_above_hull_meV_per_atom": 0, "magnetic_order": "none"}, "notes_on_the_results": {"notes": ["Charges from +1 to −1 were calculated, in a supercell of 64 atoms whose images lie 10.4 Å apart. There, at one mean-value k-point, away from Γ, VASP relaxed eight defect structures with PBEsol, and then, with r²SCAN, the best at each charge that the defect held. A relaxation stops, often at its first step in the second functional, once it is predicted to gain under 4 meV more in the first or 8 meV in the second, and that gain is counted. One that runs out of steps may have up to 50 meV left. The size correction (after Kumagai and Oba) uses a static permittivity of 24 to 31 by axis. Of two sites it is on the one that is lowest at a charge of −1, by 0.31 eV in PBEsol. Its other charges were started only there, and on another site its levels may differ.", "VASP then ran HSE06 on four of the defect's structures and on the perfect cell, with the atoms held. Those are the states that were stable in r²SCAN or might become so, and the hybrid hasn't tested any other charge. The valence-band top is the perfect cell's highest level, moved by r²SCAN's step from its k-point to the true top, and the gap of 5.0 eV is HSE06's by our DFT code.", "As the Fermi level rises through the gap, the defect's charge goes from +1 to 0, then −1. (+1/0) lies 0.49 eV above the valence-band top and 4.46 eV below the conduction-band bottom. (0/−1) lies 0.51 eV above the valence-band top and 4.44 eV below the conduction-band bottom.", "Counting from the valence-band top, the study from r²SCAN's energies, in the same gap, has (+1/0) unsettled at 0.02 eV; (0/−1) at 0.77 eV. That study's energy at a charge of 0 isn't plain r²SCAN's, whose self-interaction tends to spread a carrier. The trapped hole's energy is taken from its orbital, as calculated in the same structure without that carrier.", "At a charge of −1, it has 6 O at 2.07 to 2.15 Å, where Sc had 6 O at 2.07 to 2.14 Å. At a charge of 0, with one unpaired electron and 87% of the atoms' spin on two O, it has 6 O at 2.03 to 2.31 Å, where Sc had 6 O at 2.07 to 2.14 Å. At a charge of +1, it has 6 O at 2.00 to 2.19 Å, where Sc had 6 O at 2.07 to 2.14 Å, and 2 O atoms have moved 0.7 Å off their sites.", "At a charge of +1, HSE06 leaves a force of 0.8 eV/Å, net of any in the perfect cell, on an atom, so that state might gain up to some tenths of an eV by relaxing. With self-interaction taken out, the study in r²SCAN traps a hole 0.77 eV from the valence-band top, at a charge of 0. Methods can differ by half an eV or more on such a carrier, even on one structure.", "The charge 0 is stable by only 0.01 eV, which is within this method's error, so it may not be stable at all. In the study in r²SCAN, the last hole at a charge of +1 is bound hardly more deeply, if at all, than one that traps itself in the perfect crystal, which gains 0.41 eV with its self-interaction avoided. So it may belong or pass to the host, and that charge may not be stable. HSE06 often makes so wide a gap too narrow, by a few tenths of an eV or, in the widest, by over 2 eV, so levels may lie further from one edge or both than is given, and one just inside the true gap may be missed."]}, "run_times": {"this_property": ["Our DFT code, r²SCAN single point (16 atoms, 49 k-points): 5 s on 4 vCPUs (AMD EPYC).", "Our DFT code, HSE06 single point with band energies (16 atoms, 25 k-points, bands at 4 k-points): 52 s on 16 vCPUs (AMD EPYC).", "Our DFT code, r²SCAN single point with band energies (16 atoms, 108 k-points, bands at 4 k-points): 9 s on 4 vCPUs (AMD EPYC).", "Our DFT code, r²SCAN DFPT Γ-point phonons, permittivity and Born charges with their ground state (16 atoms, 49 k-points, further k-points of its own for the field's response): 27 s on 16 vCPUs (AMD EPYC).", "pydefect, finite-size charge corrections, 16 runs: 2 to 4 s each on 4 vCPUs (AMD EPYC), summing to 40 s.", "Its runs, timed or not, include those on the perfect crystal, and the semilocal search for the defect's structures."]}}